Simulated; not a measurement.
{"material": "amorphous Zr₀.₇Mg₀.₃O₁.₇ on monolayer WS₂", "family": "amorphous insulators on monolayer channels", "design": {"channel": "WS2", "host": "Zr", "guest": "Mg", "share": 0.3, "nitrogen": 0}, "what": "one cell of amorphous Zr₀.₇Mg₀.₃O₁.₇", "formula": "Mg12Zr28O68", "method": "Quenched from the melt with the learned potential PET-MAD, which also gave the vibrations, and relaxed with its cell in r²SCAN (our DFT code). The gap with vibrations is from one snapshot, so its difference from the gap at rest is noisy. A gap is at Γ. It passes over one filled level for every 20 anions, and up to as many empty ones that are spread over fewer than ten atoms. The optical permittivity is from r²SCAN in VASP.", "check_against_measurements": {"summary": "This method failed its check, against 20 barriers for holes by photoemission on MoS₂ and WS₂ of one or more layers. A change of insulator was 1.31 eV off (root mean square), where 0.5 was allowed and predicting no change gives 1.28. The values were 1.0 eV off, and the worst, one each of TiO₂ and ZnO, 2.5 eV. Three changes of channel on silica were 0.95 eV off, against 0.57. Six conduction edges by internal photoemission were from 0.4 eV too low to 1.4 eV too high. These figures are from before hydrogen was tethered to the anions in the melt. The channel's gap, which the barrier for electrons subtracts, is unchecked, as are the density, the permittivity and the bonds.", "properties": {}}, "caveats": ["By our own rule, a cell is partly crystallised if its cations' strongest Bragg peak is over half a perfect crystal's. Glassy ones have 0.15 to 0.4 of it, and some lie between.", "The hybrid's gaps of these glasses can miss those of real films by about 2 eV either way. Silica's is 9.9 eV against a measured 8.9 (Afanas'ev and Stesmans, 2000)."], "quench_ps": 14.1, "partly_crystallised": false, "density_g_cm3": 4.703, "optical_permittivity_zz": 3.952, "gap_ev": {"r2scan": 4.336, "hse06": 5.413, "dielectric_dependent_pbe0": 6.2, "dielectric_dependent_pbe0_with_vibrations": 5.739}, "cations": {"Mg": {"anions_around": 4.75, "median_bond_angstrom": 2.016}, "Zr": {"anions_around": 6.25, "median_bond_angstrom": 2.112}}, "largest_force_left_ev_angstrom": 0.015, "structure_from_learned_potential": {"lattice_angstrom": [[11.207, 0.0, 0.0], [0.0, 11.207, 0.0], [0.0, 0.0, 11.207]], "sites_fractional": [["Zr", 0.6231, 0.1346, 0.5213], ["Mg", 0.102, 0.3727, 0.2362], ["Zr", 0.0075, 0.1157, 0.9332], ["O", 0.9017, 0.0265, 0.4673], ["Mg", 0.3296, 0.3259, 0.6482], ["O", 0.2171, 0.9378, 0.2569], ["Mg", 0.8146, 0.2304, 0.7725], ["Zr", 0.3385, 0.7815, 0.6626], ["O", 0.2526, 0.7346, 0.0822], ["O", 0.0183, 0.8168, 0.5238], ["O", 0.3934, 0.4938, 0.2666], ["Zr", 0.5847, 0.4356, 0.5657], ["O", 0.7214, 0.1005, 0.6645], ["O", 0.4597, 0.0576, 0.4895], ["O", 0.6678, 0.8518, 0.7972], ["O", 0.8272, 0.5384, 0.9919], ["Zr", 0.2982, 0.0491, 0.874], ["O", 0.7719, 0.798, 0.1006], ["Mg", 0.4631, 0.1669, 0.1161], ["Zr", 0.2933, 0.0597, 0.5746], ["Mg", 0.9941, 0.0091, 0.6212], ["Zr", 0.4989, 0.8865, 0.422], ["O", 0.3489, 0.1595, 0.7245], ["O", 0.2068, 0.4187, 0.3732], ["Zr", 0.9263, 0.7211, 0.661], ["O", 0.268, 0.9343, 0.7194], ["O", 0.921, 0.8866, 0.7296], ["Mg", 0.5063, 0.4734, 0.1233], ["Zr", 0.7187, 0.4875, 0.8482], ["O", 0.5799, 0.5669, 0.9762], ["O", 0.2486, 0.6433, 0.5832], ["O", 0.3485, 0.4938, 0.0246], ["O", 0.9939, 0.5563, 0.6146], ["O", 0.6997, 0.132, 0.881], ["O", 0.2914, 0.8798, 0.4934], ["Zr", 0.9049, 0.1671, 0.3542], ["O", 0.3534, 0.1914, 0.2506], ["Zr", 0.7851, 0.9802, 0.8013], ["O", 0.3204, 0.0489, 0.0678], ["Zr", 0.5327, 0.1967, 0.8225], ["Zr", 0.632, 0.712, 0.6724], ["O", 0.9463, 0.2923, 0.4722], ["O", 0.7791, 0.7671, 0.5549], ["O", 0.5297, 0.8266, 0.0625], ["O", 0.0356, 0.053, 0.1149], ["Zr", 0.7275, 0.2265, 0.0449], ["Zr", 0.1366, 0.8255, 0.3833], ["O", 0.4762, 0.7239, 0.7846], ["O", 0.1077, 0.4569, 0.8872], ["O", 0.5481, 0.3158, 0.415], ["O", 0.8703, 0.9847, 0.9659], ["Zr", 0.1902, 0.112, 0.1958], ["O", 0.191, 0.6704, 0.3241], ["O", 0.3378, 0.8709, 0.9319], ["O", 0.1705, 0.1886, 0.8888], ["O", 0.0411, 0.6742, 0.8179], ["O", 0.5008, 0.8278, 0.5961], ["O", 0.477, 0.9468, 0.2501], ["O", 0.4036, 0.4514, 0.5273], ["O", 0.7821, 0.6373, 0.753], ["O", 0.6636, 0.9695, 0.4575], ["Zr", 0.6475, 0.9184, 0.1725], ["O", 0.8123, 0.987, 0.2414], ["O", 0.9745, 0.8328, 0.2921], ["Zr", 0.3174, 0.5822, 0.4204], ["Zr", 0.1676, 0.788, 0.9217], ["Zr", 0.2477, 0.3446, 0.9525], ["O", 0.5488, 0.2721, 0.654], ["O", 0.5828, 0.3125, 0.1558], ["O", 0.4847, 0.0299, 0.8546], ["O", 0.2997, 0.2324, 0.4994], ["O", 0.653, 0.5353, 0.2256], ["O", 0.7887, 0.3894, 0.7119], ["Mg", 0.1224, 0.2746, 0.4949], ["Zr", 0.928, 0.8909, 0.1187], ["Zr", 0.1475, 0.5303, 0.7145], ["Zr", 0.8252, 0.8761, 0.4106], ["O", 0.6235, 0.0858, 0.1004], ["O", 0.6615, 0.8009, 0.3223], ["O", 0.8261, 0.2782, 0.2057], ["O", 0.1247, 0.9592, 0.9072], ["O", 0.0842, 0.5136, 0.1318], ["O", 0.1254, 0.0913, 0.5484], ["O", 0.3361, 0.4301, 0.7929], ["O", 0.5702, 0.5218, 0.7405], ["O", 0.5906, 0.6122, 0.527], ["Zr", 0.0017, 0.5704, 0.988], ["Mg", 0.5181, 0.8629, 0.8904], ["Mg", 0.8832, 0.4256, 0.5639], ["Zr", 0.4263, 0.5661, 0.8676], ["O", 0.0207, 0.75, 0.0359], ["O", 0.1586, 0.3765, 0.6379], ["O", 0.737, 0.4445, 0.4606], ["O", 0.7319, 0.1989, 0.3961], ["O", 0.2676, 0.6657, 0.8131], ["O", 0.888, 0.2505, 0.958], ["Mg", 0.2483, 0.5798, 0.1623], ["Mg", 0.5995, 0.6409, 0.3543], ["O", 0.1835, 0.2837, 0.1071], ["O", 0.4066, 0.2383, 0.952], ["Mg", 0.7049, 0.6371, 0.0857], ["Zr", 0.6923, 0.3613, 0.3011], ["Zr", 0.3592, 0.876, 0.1206], ["Zr", 0.3696, 0.3234, 0.3635], ["O", 0.4358, 0.7126, 0.3731], ["O", 0.0852, 0.2063, 0.3107], ["O", 0.6418, 0.3351, 0.918], ["O", 0.9409, 0.1113, 0.7642]]}, "structure_after_r2scan": {"lattice_angstrom": [[11.144, -0.049, -0.247], [-0.049, 11.183, 0.284], [-0.247, 0.284, 11.158]], "sites_fractional": [["Zr", 0.6243, 0.1404, 0.5212], ["Mg", 0.0724, 0.3457, 0.2086], ["Zr", 0.0186, 0.1276, 0.9491], ["O", 0.9137, 0.0214, 0.471], ["Mg", 0.3232, 0.328, 0.6424], ["O", 0.2265, 0.9269, 0.2744], ["Mg", 0.8148, 0.238, 0.7695], ["Zr", 0.3253, 0.7839, 0.6746], ["O", 0.2501, 0.7216, 0.1061], ["O", 0.9979, 0.7943, 0.5185], ["O", 0.4041, 0.5167, 0.2847], ["Zr", 0.5936, 0.4338, 0.5606], ["O", 0.7451, 0.1079, 0.6528], ["O", 0.4602, 0.0499, 0.4994], ["O", 0.6601, 0.8613, 0.7809], ["O", 0.8239, 0.5309, 0.9879], ["Zr", 0.3011, 0.0457, 0.889], ["O", 0.7767, 0.8, 0.0987], ["Mg", 0.4702, 0.1534, 0.1329], ["Zr", 0.2887, 0.0642, 0.5833], ["Mg", 0.9851, 0.0388, 0.6352], ["Zr", 0.5157, 0.9018, 0.413], ["O", 0.3559, 0.1626, 0.7267], ["O", 0.1942, 0.4029, 0.3276], ["Zr", 0.9195, 0.723, 0.671], ["O", 0.2732, 0.9398, 0.7361], ["O", 0.9154, 0.8947, 0.7217], ["Mg", 0.5085, 0.4772, 0.1226], ["Zr", 0.7106, 0.4889, 0.8434], ["O", 0.5805, 0.5716, 0.9667], ["O", 0.2611, 0.6363, 0.5939], ["O", 0.3567, 0.4748, 0.0193], ["O", 0.9826, 0.5564, 0.625], ["O", 0.7001, 0.1403, 0.8692], ["O", 0.2539, 0.8852, 0.5181], ["Zr", 0.9027, 0.1579, 0.3479], ["O", 0.3479, 0.2111, 0.2391], ["Zr", 0.7882, 0.9873, 0.8029], ["O", 0.3211, 0.0351, 0.0829], ["Zr", 0.5253, 0.1959, 0.8261], ["Zr", 0.6237, 0.7199, 0.6687], ["O", 0.9423, 0.2944, 0.4574], ["O", 0.7653, 0.7607, 0.5568], ["O", 0.538, 0.8198, 0.0788], ["O", 0.0426, 0.0386, 0.1214], ["Zr", 0.7309, 0.2366, 0.0413], ["Zr", 0.1341, 0.8121, 0.3953], ["O", 0.474, 0.7311, 0.7858], ["O", 0.1049, 0.4495, 0.8801], ["O", 0.5523, 0.3203, 0.4149], ["O", 0.8717, 0.9899, 0.9701], ["Zr", 0.1984, 0.0983, 0.2051], ["O", 0.2093, 0.6631, 0.3575], ["O", 0.3423, 0.8601, 0.9526], ["O", 0.1743, 0.1851, 0.8699], ["O", 0.0422, 0.6786, 0.8197], ["O", 0.4686, 0.7907, 0.5637], ["O", 0.4981, 0.9793, 0.2448], ["O", 0.4017, 0.4484, 0.5252], ["O", 0.773, 0.6461, 0.7634], ["O", 0.6718, 0.9714, 0.4702], ["Zr", 0.6638, 0.9265, 0.1674], ["O", 0.8237, 0.9932, 0.2464], ["O", 0.9753, 0.8228, 0.2921], ["Zr", 0.3738, 0.6161, 0.4445], ["Zr", 0.1727, 0.7838, 0.9377], ["Zr", 0.248, 0.3349, 0.9517], ["O", 0.558, 0.2677, 0.653], ["O", 0.5877, 0.3153, 0.1583], ["O", 0.4869, 0.0255, 0.8682], ["O", 0.3007, 0.2344, 0.4934], ["O", 0.6579, 0.5407, 0.2156], ["O", 0.7754, 0.3983, 0.7025], ["Mg", 0.1202, 0.2775, 0.4787], ["Zr", 0.9409, 0.8802, 0.1144], ["Zr", 0.1456, 0.5251, 0.7089], ["Zr", 0.8366, 0.8718, 0.4163], ["O", 0.6342, 0.0936, 0.0898], ["O", 0.6729, 0.8124, 0.3234], ["O", 0.8362, 0.2881, 0.202], ["O", 0.1261, 0.9545, 0.9232], ["O", 0.0784, 0.5031, 0.124], ["O", 0.1238, 0.1108, 0.5694], ["O", 0.3296, 0.4244, 0.789], ["O", 0.5634, 0.533, 0.7261], ["O", 0.566, 0.6089, 0.4934], ["Zr", 0.9993, 0.5624, 0.9764], ["Mg", 0.5188, 0.8568, 0.9002], ["Mg", 0.8889, 0.4241, 0.5561], ["Zr", 0.4217, 0.5614, 0.8637], ["O", 0.0178, 0.7392, 0.0365], ["O", 0.1534, 0.3834, 0.6186], ["O", 0.7401, 0.4519, 0.4568], ["O", 0.7277, 0.193, 0.3852], ["O", 0.2653, 0.6637, 0.8244], ["O", 0.889, 0.2594, 0.9573], ["Mg", 0.2243, 0.5671, 0.212], ["Mg", 0.6013, 0.6535, 0.3252], ["O", 0.1434, 0.253, 0.0799], ["O", 0.4005, 0.2238, 0.9585], ["Mg", 0.7108, 0.6395, 0.0741], ["Zr", 0.6989, 0.3633, 0.3002], ["Zr", 0.3697, 0.8561, 0.1449], ["Zr", 0.3607, 0.3397, 0.3581], ["O", 0.4396, 0.7536, 0.3196], ["O", 0.082, 0.1856, 0.31], ["O", 0.6281, 0.3389, 0.9159], ["O", 0.9431, 0.1207, 0.7789]]}, "run_times": ["r²SCAN and HSE06 on the channel in our DFT code, 2 runs (3 to 12 atoms): 22 to 28 s each on 16 vCPUs (AMD EPYC, Intel Xeon).", "melt, quench and vibrations of the glass with PET-MAD, 6 runs (108 atoms): 1,157 to 1,258 s each on 4 vCPUs (Intel Xeon).", "r²SCAN relaxation of the glass in our DFT code, 6 runs (108 atoms): 94 to 515 s each on 16 vCPUs (AMD EPYC, Intel Xeon).", "levels of the glass in our DFT code, once with HSE06 and twice with dielectric-dependent PBE0, 6 runs (108 atoms): 250 to 481 s each on 16 vCPUs (AMD EPYC).", "melt and quench of the film with PET-MAD, 16 runs (128 atoms): 1,158 to 2,817 s each on 4 vCPUs (AMD EPYC, Intel Xeon).", "relaxation of the sheet on the film with PET-MAD and D3, 16 runs (164 atoms): 491 to 962 s each on 4 vCPUs (AMD EPYC).", "r²SCAN+rVV10 relaxation of the stack in our DFT code, 16 runs (164 atoms): 63 to 122 s each on 16 vCPUs (AMD EPYC)."]}